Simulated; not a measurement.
{"formula": "NiPd3O6", "space_group": "Cmmm", "property": "magnetic ordering temperature, exchange couplings and magnons", "method": {"name": "r²SCAN+U (U = 2.4 eV on Ni) fit to collinear orders' energies, with a classical Monte Carlo", "program": "The DFT code and UppASD 6.0.2", "known_error": "On oxides and fluorides with a U it was mostly too low, and came within a quarter of the measured ordering temperature for 7 of 9 in our first test but only 1 of 11 in a second, where it gave 0.1 to 2 times the measured one, and it was far too high for a ferromagnetic iodide."}, "notes": ["The couplings are from the energies of collinear orders, with the relaxed crystal held. 16 runs were made, in cells of up to 40 atoms. The k-meshes have 45 to 105 points.", "The magnons are from linear spin-wave theory without anisotropy.", "The Curie–Weiss temperature is much rougher than an ordering temperature, and can have the wrong sign where couplings compete.", "A coupling's neighbours are the number of such pairs that an atom of its first site has, on average.", "With the same couplings, quantum spins S would have mean-field and Curie–Weiss temperatures (S + 1)/S times as large as these classical ones.", "With a U the couplings and magnons may still be too strong. Classical spins order too low, which can hide that in the temperature.", "The remaining notes are on the crystal's structure and ground state.", "In our tests on oxides of divalent Mn or Ni, the gap in r²SCAN with a U was mostly too narrow, by up to 1.8 eV.", "r²SCAN+U can choose the wrong magnetic order, or give one to a crystal that really has none."], "caution": "Some of these results are doubtful; see the notes after them.", "values": {"neel_temperature_K": 25, "mean_field_temperature_K": 38, "curie_weiss_temperature_K": -32, "model_keeps_the_order": true, "magnon_bandwidth_meV": 11, "fastest_magnon_speed_km_per_s": 4.6, "slowest_magnon_speed_km_per_s": 3.3, "mean_spins_with_what_they_induce_μB": {"Ni": 2.0}, "chief_couplings": [{"pair": "Ni–Ni", "distance_Å": 3.1, "neighbours": 2, "spins": "opposed", "J_meV": -3.16}, {"pair": "Ni–Ni", "distance_Å": 6.09, "neighbours": 4, "spins": "opposed", "J_meV": -0.7}, {"pair": "Ni–Ni", "distance_Å": 6.19, "neighbours": 2, "spins": "parallel", "J_meV": -0.3}, {"pair": "Ni–Ni", "distance_Å": 6.83, "neighbours": 8, "spins": "parallel", "J_meV": 0.18}]}, "structure": {"cell": {"a": 7.149, "b": 9.861, "c": 3.096}, "sites": [["Ni", "2a", 0, 0, 0], ["Pd", "2b", 0.5, 0, 0], ["Pd", "4f", 0.25, 0.25, 0.5], ["O", "4j", 0, 0.1474, 0.5], ["O", "8p", 0.2079, 0.3735, 0]], "relaxed_in": "r²SCAN+U (U = 2.4 eV on Ni)", "starting_structure": "a calculated one from the Alexandria database"}, "ground_state": {"method": "r²SCAN+U", "program": "dft", "energy_above_hull_meV_per_atom": 0, "magnetic_order": "antiferromagnetic"}, "notes_on_the_results": {"notes": ["They are fitted to E = −Σ J e·e over pairs of unit vectors, so a positive J favours parallel spins. There are 5 couplings, out to 7.1 Å, which take in those of longer bonds. Of the couplings, 1 is too small to tell from none, and taken as none. The fit misses the energies by 0.10 meV per spin, where those energies span 9.3 meV per spin. So large a misfit could hide weak couplings that matter, so the results are rough.", "All of one atom's couplings add up to: Ni +9.93 meV. In such a sum each counts as positive where it favours this order. In the model, parallel spins lie 9.1 meV per spin above this order, with the structure held.", "In the model this order is stable against every small turn, so no spiral, canting or other order lies lower."]}, "run_times": {"this_property": ["r²SCAN+U single point, 6 runs (20 atoms, spin-polarised): from 22 s (84 k-points) to 30 s (96 k-points) on 4 vCPUs (AMD EPYC), summing to 2.6 min.", "r²SCAN+U single point, 10 runs (spin-polarised): from 12 s (20 atoms, 84 k-points) to 32 s (40 atoms, 45 k-points) on 16 vCPUs (AMD EPYC), summing to 3.6 min.", "UppASD, classical Heisenberg Monte Carlo temperature scan with the model's ground state and spin waves (2 spins and 16 couplings per cell, supercells of some thousands of spins): 20 s on 16 vCPUs (AMD EPYC).", "Together these used 73 vCPU-minutes."]}}